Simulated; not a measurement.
{"formula": "AlTaS4", "space_group": "P2/m", "property": "effective masses", "method": {"name": "r²SCAN+rVV10 without spin–orbit coupling or phonons, as the bare bands' conductivity masses, averaged over each edge's carriers at 300 K", "program": "The DFT code and BoltzTraP2 26.3.1"}, "notes": ["The layers lie in the ab plane.", "A carrier's mass is the harmonic mean over directions.", "The distance to the next band is the least at one k-point, among the states within 0.1 eV of the edge.", "Spin–orbit coupling on its heavy atoms can change the masses markedly."], "caution": "Some of these results are doubtful; see the notes after them.", "values": {"electron_mass_mₑ": 0.26, "electron_masses_by_direction_mₑ": {"along b": 0.11, "at 11° from [101]": 0.56, "at 9° from [10−1]": 2.3}, "electron_mass_within_layers_mₑ": 0.19, "electron_density_of_states_mass_mₑ": 0.52, "effective_density_of_conduction_states_at_300_K_per_cm3": 9.3e+18, "conduction_bottom_at": "Γ", "distance_to_the_next_conduction_band_eV": 1.56, "hole_mass_mₑ": 0.51, "hole_masses_by_direction_mₑ": {"at 2° from a": 0.22, "along b": 1.4, "at 2° from the normal to the ab plane": 1.5}, "hole_mass_within_layers_mₑ": 0.38, "hole_density_of_states_mass_mₑ": 0.86, "effective_density_of_valence_states_at_300_K_per_cm3": 2e+19, "valence_top_at": "Γ", "distance_to_the_next_valence_band_eV": 0.1}, "structure": {"cell": {"a": 6.035, "b": 3.431, "c": 6.254, "beta": 109.13}, "sites": [["Al", "1a", 0, 0, 0], ["Ta", "1e", 0.5, 0.5, 0], ["S", "2m", 0.2567, 0, 0.7553], ["S", "2n", 0.237, 0.5, 0.2262]], "relaxed_in": "r²SCAN+rVV10", "starting_structure": "a calculated one from the Alexandria database"}, "ground_state": {"method": "r²SCAN+rVV10", "program": "dft", "energy_above_hull_meV_per_atom": 47, "magnetic_order": "none"}, "notes_on_the_results": {"notes": ["The gap of these bands, 0.17 eV, is well under HSE06's with spin–orbit coupling, 0.54, so a light band's mass is probably too light.", "The remaining notes are on the crystal's structure and ground state.", "In r²SCAN+rVV10, a gap as narrow as this crystal's is often half the real one, or less."], "on_the_method": {"known_error": "These bands' gap is far from HSE06's, which our tests don't cover, and a light band's mass can then be off by a factor of two or more."}}, "run_times": {"this_property": ["r²SCAN+rVV10 single point with band energies (6 atoms, 180 k-points, bands at 126 k-points): 10 s on 4 vCPUs (AMD EPYC).", "r²SCAN+rVV10 single point with band energies, 4 runs (6 atoms, 180 k-points): from 7 s (bands at 260 k-points) to 9 s (bands at 320 k-points) on 16 vCPUs (AMD EPYC), summing to 32 s.", "BoltzTraP2, band interpolation and Boltzmann transport (6 atoms, 4 bands, 642 irreducible k-points): 7 s on 4 vCPUs (Intel Xeon).", "Together these used 9.7 vCPU-minutes."]}}